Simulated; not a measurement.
{"formula": "HoB2", "space_group": "P6/mmm", "property": "surface energy and work function", "of": {"face": "(0 0 0 1)", "termination": "half a plane of Ho, with 2 B at 1.91 Å beneath it as cut"}, "method": {"name": "r²SCAN on a slab", "program": "our DFT code", "known_error": "In our r²SCAN tests, work functions were 0.2 eV too low on average and up to 0.7 (37 faces of 16 crystals), and five elements' mean surface energies within 21% of measurement; compounds' are untested."}, "notes": ["The surface stress is rough: in our test on one face of a metal, it went from 0.8 to 1.9 N/m with the mesh and the thickness.", "The cut leaves half of one plane on each side, and a face that ends in a whole plane can have very different values.", "The cut breaks 64.5 Ho–B (2.69 Å) and 21.5 Ho–Ho (3.28 Å) bonds per nm², for the two new faces together.", "The slab is bare and stoichiometric. A learned potential (PET-OMat) chose its cut and starting positions, from which r²SCAN relaxed it. A reconstruction may have been missed, and no other thickness was tried.", "The remaining notes are on the crystal's structure and ground state.", "Ho is calculated as trivalent, with its 4f electrons held in the core, so their moment and levels are left out. Its PAW file is pslibrary's, regenerated with an added f projector that was set by agreement with VASP."], "values": {"surface_energy_J_per_m2": 2.9, "work_function_eV": 3.11, "tensile_surface_stress_averaged_over_directions_N_per_m": 3.9, "outer_atoms_move_out_from_slab_middle_A": {"Ho": -0.19}}, "structure": {"cell": {"a": 3.278, "c": 3.828}, "sites": [["Ho", "1a", 0, 0, 0], ["B", "2d", "1/3", "2/3", 0.5]], "relaxed_in": "r²SCAN", "starting_structure": "a measured one from the Crystallography Open Database", "slab": {"atoms": 24, "thickness_A": 15.3, "surface_cell": {"a": 3.28, "b": 5.68, "gamma": 90.0}}}, "ground_state": {"method": "r²SCAN", "program": "our DFT code", "energy_above_hull_meV_per_atom": 0, "magnetic_order_without_4f_moments": "none"}, "run_times": {"this_property": ["The learned potential PET-OMat, first guess at the structure, which DFT may not use (3 atoms): 9 s on 4 vCPUs (AMD EPYC).", "The learned potential PET-OMat, screening and relaxations of candidate slabs, 3 runs (at most 112 atoms): from 26 s (1 face) to 1.9 min (12 faces) on 16 vCPUs (AMD EPYC), summing to 2.7 min.", "Our DFT code, r²SCAN relaxation in a fixed cell, 4 runs (cell with vacuum, 5 steps): from 18 s (21 atoms, 121 k-points) to 25 s (15 atoms, 110 k-points) on 16 vCPUs (AMD EPYC), summing to 80 s.", "Our DFT code, r²SCAN single point, 5 runs: from 9 s (6 atoms, 2,890 k-points) to 57 s (21 atoms, 289 k-points, cell with vacuum) on 16 vCPUs, summing to 2.4 min.", "Our DFT code, r²SCAN single point, 3 runs: from 27 s (3 atoms, 5,865 k-points) to 59 s (3 atoms, 8,381 k-points) on 4 vCPUs (AMD EPYC), summing to 2.1 min.", "Together these used 1.9 vCPU-hours.", "These runs were for 4 cuts of its faces together."]}}